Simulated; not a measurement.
{"formula": "MgCoSi2", "space_group": "Cmcm", "property": "Bader charges", "method": {"name": "r²SCAN, with Bader's analysis of the density", "program": "our DFT code", "known_error": "In our tests on over 100 crystals, our DFT code's and VASP's mean charges of an element differed by 0.01 e in the median, and by about 0.3 e at most, in perchlorates, where our DFT code's match a calculation with all the electrons."}, "notes": ["A Bader charge is not an oxidation state: in a salt it's usually smaller, and in an alloy it also counts how the atoms share the space.", "Our own script averages the atoms' charges, and gives any maximum of the density on a bond between two like atoms of a non-metal or metalloid to those atoms.", "Electrons between the atoms, as in an electride, count as an atom's unless the density has a maximum there.", "The remaining notes are on the crystal's structure and ground state.", "r²SCAN puts the magnetic metals Cr, Fe and Co too low in energy beside many of their compounds, so one that has been made can seem unstable, most of all where that element is among its competing phases."], "values": {"mean_charges_e": {"Mg": 1.62, "Co": -1.27, "Si": -0.18}, "mean_basin_volumes_Å3": {"Mg": 5.5, "Co": 15.6, "Si": 16.6}}, "structure": {"cell": {"a": 3.616, "b": 8.886, "c": 6.758}, "sites": [["Mg", "4c", 0, 0.0611, 0.25], ["Co", "4c", 0, 0.7825, 0.25], ["Si", "8f", 0, 0.3468, 0.0494]], "relaxed_in": "r²SCAN", "starting_structure": "a calculated one from the Alexandria database"}, "ground_state": {"method": "r²SCAN", "program": "our DFT code", "energy_above_hull_meV_per_atom": 55, "magnetic_order": "none"}, "run_times": {"this_property": ["Our DFT code, r²SCAN single point with Bader charges (8 atoms, 800 k-points): 34 s on 4 vCPUs (AMD EPYC)."]}}